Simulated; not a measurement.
{"formula": "Rb2ScPuTe4", "space_group": "P2/m", "property": "magnetic ground state among collinear orders", "method": {"name": "r²SCAN+rVV10", "program": "dft", "known_error": "On compounds of Ce, Yb and the actinides in our tests, it told rightly whether a magnet has a net moment or is an antiferromagnet in 29 of 41, and gave moments to 30 of 43 that have no magnetic order."}, "notes": ["The moments are spins alone, and a site's is that within a sphere whose radius is about 0.4 of its atom's shortest bond.", "The values with spin–orbit coupling rest on a further run, with no atom moved and the spins started along c. All the others leave it out. A small change in an actinide's spin doesn't show that the coupling matters little.", "A partly filled 5f shell has several states in r²SCAN, and a calculation can end in one that is up to 0.1 eV per atom above the lowest, with another gap and another ranking of the magnetic orders.", "The moments on plutonium are the spins alone, without the orbital moment, which opposes the spin and is usually as large or larger. The real moments on plutonium, and their order, may be quite different, or they may vanish. With five 5f electrons plutonium's real moment is about 1 μB at most, and with six it is zero, so a larger spin here doesn't mean a larger real moment.", "With moments on an open 5f shell, the gap in r²SCAN+rVV10 was typically one to two thirds of HSE06's in our tests, both without spin–orbit coupling, which may narrow them."], "caution": "Some of these results are doubtful; see the notes after them.", "values": {"magnetic_order": "antiferromagnetic", "kind_of_order_is_decided_in_this_method": true, "net_moment_μB_per_formula_unit": 0.0, "site_moments_μB": {"Pu": [4.96, -4.96]}, "with_spin_orbit": {"sizes_of_spin_moments_μB": {"Pu": 4.78}}, "without_it_on_the_same_k_points": {"sizes_of_spin_moments_μB": {"Pu": 4.96}}}, "structure": {"cell": {"a": 7.781, "b": 4.438, "c": 8.755, "beta": 106.86}, "sites": [["Rb", "1a", 0, 0, 0], ["Rb", "1e", 0.5, 0.5, 0], ["Sc", "1f", 0, 0.5, 0.5], ["Pu", "1g", 0.5, 0, 0.5], ["Te", "2m", 0.2167, 0, 0.6937], ["Te", "2n", 0.2503, 0.5, 0.2997]], "relaxed_in": "r²SCAN+rVV10", "starting_structure": "a calculated one from the Alexandria database"}, "ground_state": {"method": "r²SCAN+rVV10", "program": "dft", "energy_above_hull_meV_per_atom": 12}, "notes_on_the_results": {"notes": ["By their coarse meshes of k-points, the list's energies can be several meV off.", "Spins are opposed in all of the Pu–Pu pairs at 4.44 Å. The spins form alternating (110) layers, 3.8 Å apart.", "This is the lowest state found from 11 collinear starts. The list's distances and energies, per Pu, are from rougher runs with fewer k-points, on the structure relaxed from parallel spins. With the two compared states relaxed and with the full k-points, this state lies 12.9 meV per Pu below parallel spins. The list leaves out further states, from −7.9 up."]}}